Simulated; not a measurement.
{"formula": "CaPdTeO6", "space_group": "P-31c", "property": "band gap under pressure", "method": {"name": "r²SCAN, from cells of slightly less and more volume with the shape and atoms relaxed, at 0 K", "program": "dft", "known_error": "In our tests of r²SCAN on nine mostly stiff crystals without moments, the gap's dE/d ln V was on average 1.0 eV from the measured one and its dE/dP 7 meV per GPa, though a soft crystal's error per GPa can be many times that."}, "notes": ["The slopes leave out spin–orbit coupling, which can change them.", "The remaining notes are on the crystal's structure and ground state.", "In our tests on compounds of Rh, Ir, Pd, Pt or Au with oxygen or a halogen, the gap in r²SCAN was typically 30 to 50% narrower than HSE06's, which may itself be too wide."], "structure": {"cell": {"a": 5.162, "c": 10.092}, "sites": [["Ca", "2b", 0, 0, 0], ["Pd", "2c", "1/3", "2/3", 0.25], ["Te", "2d", "2/3", "1/3", 0.25], ["O", "12i", 0.0092, 0.3695, 0.6432]], "relaxed_in": "r²SCAN", "starting_structure": "a calculated one from the Alexandria database"}, "values": {"gap_slope_with_pressure_meV_per_GPa": 15.8, "gap_slope_with_log_volume_eV": -1.61, "least_direct_gap_slope_with_log_volume_eV": -1.65, "hydrostatic_bulk_modulus_GPa": 102}, "ground_state": {"method": "r²SCAN", "program": "dft", "energy_above_hull_meV_per_atom": 0, "band_gap_eV": 2.24, "band_gap_with_spin_orbit_eV": 2.24, "magnetic_order": "none"}, "notes_on_the_results": {"notes": ["With 2% less and more volume (steps of 0.02 in ln V), and the shape and atoms relaxed, the pressure changes by +2.14 and −1.95 GPa, which is a bulk modulus of 102 GPa. Each 1% of volume changes a by 0.16% and c by 0.68%.", "The r²SCAN gap changes by +32 meV when squeezed and by −32 meV when stretched, so dE/d ln V is −1.61 eV and dE/dP is 15.8 meV per GPa.", "The least direct gap changes by +33 meV when squeezed and by −33 meV when stretched, so its dE/d ln V is −1.65 eV and its dE/dP is 16.2 meV per GPa."]}, "run_times": {"this_property": ["r²SCAN relaxation in a fixed cell, 5 runs (18 atoms, 196 k-points): from 7 s (1 step) to 14 s (4 steps) on 16 vCPUs (AMD EPYC), summing to 51 s.", "r²SCAN single point with band energies, 3 runs (18 atoms, 48 k-points, bands at 33 k-points): 15 to 17 s each on 4 vCPUs (AMD EPYC), summing to 48 s.", "Together these used 17 vCPU-minutes."]}}